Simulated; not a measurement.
{"formula": "Sc8C3N", "space_group": "R-3m", "property": "relaxed structure and formation energy", "method": {"name": "r²SCAN", "program": "dft", "known_error": "On alloys and other crystals with few anions or none in our tests, it missed measured formation enthalpies by 0.05 eV per atom and volumes by 1.5% on average. Its competing phases and elements may have used any of our builds. Put on one zero, their energies agreed within 0.13 meV per atom in nine of ten, but about one magnetic run in fifty ended in another state."}, "notes": ["A learned potential took the relaxation's first steps, and DFT finished it. No distortion of lower symmetry was looked for, except any that an order of spins or orbitals brings, so the crystal may be unstable against one.", "The hull is built from a list of measured and predicted phases of these elements, in the same method. Most of those were relaxed by a learned potential and then loosely by DFT, which in a few left the potential's cell as it was.", "In our tests the cohesive energies of 22 transition metals missed by 0.4 eV per atom on average, and a compound carries its elements' errors in proportion.", "The states at the Fermi level are averaged over about 0.1 eV.", "A label such as Sc1 counts that element's sites, in the structure's order.", "The formation energy is relative to hcp Sc (ferromagnetic in r²SCAN, unlike the real metal; the moments lower that metal by about 40 meV per Sc atom), graphite and N₂ molecules.", "Our list of phases has no other structure of this formula, so none was compared."], "values": {"formation_energy_eV_per_atom": -0.802, "energy_above_hull_meV_per_atom": 0, "cohesive_energy_eV_per_atom": 5.79, "band_gap_eV": 0.0, "states_at_fermi_level_per_eV_per_atom": 0.41, "unenhanced_sommerfeld_coefficient_mJ_per_K2_per_mol_of_atoms": 0.97, "density_g_per_cm3": 3.3, "volume_Å3_per_atom": 17.18, "magnetic_order": "none", "dimensions_of_bonding": 3, "is_polar": false, "nearest_neighbours_Å": {"Sc–N": 2.26, "Sc–C": 2.27}, "neighbours": {"Sc1": "3 C at 2.28 Å and 12 Sc (3 at 3.13, 6 at 3.30 and 3 at 3.53 Å)", "Sc2": "1 N at 2.26 Å, 2 C at 2.27 Å and 12 Sc at 3.10 to 3.56 Å", "C": "6 Sc (4 at 2.27 and 2 at 2.28 Å) [CSc₆ octahedron, angles 86 to 94°]", "N": "6 Sc at 2.26 Å [NSc₆ octahedron, angles 87 to 93°]"}, "lowest_mixture_of_other_formulas": [{"formula": "Sc2C", "space_group": "R-3m", "share_of_atoms": 0.75, "formation_energy_eV_per_atom": -0.579, "structure_is_by_analogy": true}, {"formula": "Sc6N5", "space_group": "C2/m", "share_of_atoms": 0.183, "formation_energy_eV_per_atom": -2.002, "structure_is_from": "Alexandria"}, {"formula": "Sc", "share_of_atoms": 0.067}], "energy_above_that_mixture_meV_per_atom": -1}, "structure": {"cell": {"a": 6.607, "c": 16.362}, "sites": [["Sc", "6c", 0, 0, 0.243], ["Sc", "18h", 0.1661, 0.8339, 0.575], ["C", "9d", 0.5, 0, 0.5], ["N", "3b", 0, 0, 0.5]], "relaxed_in": "r²SCAN", "before_relaxation": {"source": "a calculated one from the Alexandria database", "space_group": "R-3m", "cell": {"a": 6.615, "c": 16.413}, "sites": [["Sc", "6c", 0, 0, 0.243], ["Sc", "18h", 0.1662, 0.8338, 0.575], ["C", "9d", 0.5, 0, 0.5], ["N", "3b", 0, 0, 0.5]]}}, "notes_on_the_results": {"notes": ["Through its 3 C, Sc1 shares edges with 3 Sc, and corners with 9 Sc (Sc–C–Sc 93 to 180°). Through its 2 C and 1 N, Sc2 shares edges with 3 Sc, and corners with 9 Sc (Sc–N/C–Sc 93 to 180°).", "The relaxed crystal is itself among the listed phases, one from Alexandria.", "No lower state came from starting with parallel spins."]}, "run_times": {"relaxation_and_ground_state": ["The learned potential PET-MAD, first guess at the structure, which DFT may not use (12 atoms): 12 s on 4 vCPUs (Intel Xeon).", "r²SCAN single point, 5 runs (12 atoms): from 10 s (6×6×6 k-mesh, light settings) to 20 s (6×6×6 k-mesh, spin-polarised, light settings) on 4 vCPUs (AMD EPYC), summing to 83 s.", "r²SCAN relaxation (12 atoms, 6×6×6 k-mesh, 5 steps): 7 s on 16 vCPUs (AMD EPYC).", "r²SCAN single point with band energies (12 atoms, 6×6×6 k-mesh, bands at 111 k-points): 7 s on 16 vCPUs (AMD EPYC).", "Together these used 10 vCPU-minutes."]}}